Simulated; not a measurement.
{"formula": "AuCd3", "space_group": "P6_3cm", "property": "electric field gradients and quadrupole couplings", "method": {"name": "r²SCAN", "program": "dft", "known_error": "These runs use's own PAW data, which differ from the ground state's."}, "notes": ["The gradients are for atoms at rest. Vzz is the tensor's principal value of largest size. A coupling is the size of eQVzz/h, for the isotope's tabulated quadrupole moment Q (Stone, IAEA, INDC(NDS)-0833, 2021). A site's number counts its element's sites in the structure's order.", "Spin–orbit coupling is left out, which can move the gradients at and beside Au. In our tests it moved some heavy elements' by next to nothing, and Bi's in Bi₂Se₃ by over half."], "caution": "Some of these results are doubtful; see the notes after them.", "values": {"sites": {"Au": {"Vzz_1e21_V_per_m2": -7.37, "asymmetry": 0.06, "Vzz_axis": "towards a neighbouring Cd", "isotope": "197Au", "quadrupole_coupling_size_MHz": 97.5, "highest_NQR_line_MHz": 48.8}, "Cd1": {"Vzz_1e21_V_per_m2": 13.2, "asymmetry": 0.0}, "Cd2": {"Vzz_1e21_V_per_m2": 15.7, "asymmetry": 0.0}, "Cd3": {"Vzz_1e21_V_per_m2": 8.25, "asymmetry": 0.74}, "Cd4": {"Vzz_1e21_V_per_m2": -8.3, "asymmetry": 0.84}}}, "structure": {"cell": {"a": 8.227, "c": 8.53}, "sites": [["Au", "6c", 0.3298, 0, 0], ["Cd", "2a", 0, 0, 0.0738], ["Cd", "4b", "1/3", "2/3", 0.4599], ["Cd", "6c", 0.298, 0, 0.3291], ["Cd", "6c", 0.364, 0, 0.6711]], "relaxed_in": "r²SCAN", "starting_structure": "a measured one from the Crystallography Open Database"}, "ground_state": {"method": "r²SCAN", "program": "dft", "energy_above_hull_meV_per_atom": 0, "magnetic_order": "none"}, "notes_on_the_results": {"notes": ["At Au, a coarser mesh of k-points changes the gradient by 25%.", "Among the atoms of Au, Vzz lies along 6 different directions.", "By Löwdin's projections in the DFT code, Au's d orbitals hold 9.81 electrons, and dxy + dx²−y² − (dxz + dyz)/2 − dz² is 0.00, with z along the axis of Vzz. These counts move charge from anions to cations, so they compare only between sites with like neighbours, and to about 0.03 electron. A positive imbalance makes Vzz more positive, but uneven p orbitals, which aren't counted, often outweigh it.", "The gradient at Au is less sure than the known error says. Those of linear gold(I) were 11 to 38% too small, and those of square-planar gold(III) up to 1.9 mm/s off, most of all where the measured one is near zero.", "At Cd1, Cd2, Cd3 and Cd4, a coarser mesh of k-points may change the gradient by up to a quarter, or by 0.04 × 10²¹ V/m² where it is small.", "Where the asymmetry is near 1, Vzz's sign and axis say little.", "The remaining notes are on the crystal's structure and ground state.", "Learned potentials relaxed some other structures of this formula and put them higher, and DFT didn't calculate them, so one may still be lower."]}, "run_times": {"this_property": ["r²SCAN single point with electric field gradients (24 atoms, 8×8×8 k-mesh): 3.4 min on 4 vCPUs (Intel Xeon).", "r²SCAN single point with electric field gradients on a coarser k-mesh as a check (24 atoms, 6×6×6 k-mesh): 4.4 min on 4 vCPUs (Intel Xeon).", "r²SCAN single point (24 atoms, 6×6×6 k-mesh): 33 s on 16 vCPUs (AMD EPYC).", "Together these used 40 vCPU-minutes."]}}